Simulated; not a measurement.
{"formula": "BeAl2O4", "space_group": "Pnma", "property": "the elastic constants, and the bulk, shear and Young's moduli", "method": {"name": "small strains, starting from the crystal as relaxed in PBE", "program": "our DFT code", "run_in": "PBE", "as_run": ["Our DFT code strained the relaxed crystal, in PBE."], "in_general": "The cell is strained slightly along each independent direction, its atoms are relaxed, and the elastic constants are read from the stresses, in the ground state's own method and magnetic order. The moduli are Hill's means for a dense polycrystal at 0 K. They say how a perfect crystal gives at first, and nothing of when it yields or breaks. Our DFT code, VASP or ABINIT gives the forces and stresses, and our own scripts fit the constants to them. Outside our DFT code they also relax the atoms, and they correct VASP's stress for its cutoff."}, "notes": ["Our DFT code strained the relaxed crystal, in PBE."], "structure": {"cell": {"a": 9.502, "b": 5.529, "c": 4.463}, "sites": [["Be", "4c", 0.0923, 0.25, 0.4328], ["Al", "4a", 0, 0, 0], ["Al", "4c", 0.2727, 0.25, 0.995], ["O", "4c", 0.0904, 0.25, 0.7866], ["O", "4c", 0.4335, 0.25, 0.2407], ["O", "8d", 0.1631, 0.0162, 0.2574]], "relaxed_in": "PBE", "starting_structure": "a measured one from the Crystallography Open Database"}, "values": {"bulk_modulus_in_GPa": 213, "shear_modulus_in_GPa": 146, "Young's_modulus_in_GPa": 356}, "notes_on_the_results": {"notes": ["Elastic constants in GPa (atoms relaxed under strains of about 1%, x along a and y in the plane of a and b): C₁₁ = 399, C₁₂ = 116, C₁₃ = 98.1, C₂₂ = 424, C₂₃ = 93.0, C₃₃ = 482, C₄₄ = 134, C₅₅ = 138, C₆₆ = 130.", "A polycrystal, by Hill's mean: bulk modulus 213 GPa, shear modulus 146 GPa, Young's modulus 356 GPa, Poisson's ratio 0.22."]}, "run_times": {"this_calculation": ["Our DFT code, PBE relaxation in a fixed cell for the elastic constants, 6 runs (28 atoms, 80 k-points): from 16 s (6 steps) to 40 s (5 steps) on 16 vCPUs (Intel Xeon), summing to 2.3 min."]}}